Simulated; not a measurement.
{"formula": "Ga2V2O7", "space_group": "C2/c", "property": "electric field gradients and quadrupole couplings", "method": {"name": "r²SCAN+U (U = 1 eV on V)", "program": "dft", "known_error": "In our tests on 74 crystals, none a known magnet or with a U, 83 quadrupole couplings lay typically 10% from the measured ones, but small ones can be far off, and in four salts with nearly degenerate d orbitals Fe's Mössbauer splittings were mostly 1.6 to 3 times too large."}, "notes": ["The gradients are for atoms at rest. Vzz is the tensor's principal value of largest size. A coupling is the size of eQVzz/h, for the isotope's tabulated quadrupole moment Q (Stone, IAEA, INDC(NDS)-0833, 2021). A site's number counts its element's sites in the structure's order.", "The gradients are those of the magnetic state, whose order, uneven filling of the orbitals or slight distortion can give a site a gradient or an asymmetry that the structure's symmetry forbids. Where it makes a site's atoms differ, the largest is given. An NQR line leaves out the hyperfine field of that order, which would split it.", "The remaining notes are on the crystal's structure and ground state.", "r²SCAN+U can choose the wrong magnetic order, or give one to a crystal that really has none.", "A U can give moments to a compound with one d electron that really has none, as it does the metal SrVO₃, and VO₂, whose ions really pair."], "caution": "Some of these results are doubtful; see the notes after them.", "structure": {"cell": {"a": 6.426, "b": 8.319, "c": 10.155, "beta": 105.02}, "sites": [["Ga", "8f", 0.0394, 0.1777, 0.4899], ["V", "8f", 0.2394, 0.4756, 0.1973], ["O", "4e", 0, 0.4998, 0.25], ["O", "8f", 0.053, 0.0263, 0.6313], ["O", "8f", 0.1882, 0.2969, 0.1085], ["O", "8f", 0.2231, 0.3423, 0.5915]], "relaxed_in": "r²SCAN+U (U = 1 eV on V)", "starting_structure": "a calculated one from the Alexandria database"}, "values": {"sites": {"Ga": {"Vzz_1e21_V_per_m2": -4.95, "asymmetry": 0.49, "Vzz_axis": "at 13° to its shortest bond (to O)", "isotope": "69Ga", "quadrupole_coupling_size_MHz": 20.5, "highest_NQR_line_MHz": 10.6}, "V": {"Vzz_1e21_V_per_m2": 5.88, "asymmetry": 0.6, "isotope": "51V", "quadrupole_coupling_size_MHz": 7.39, "highest_NQR_line_MHz": 1.52}, "O1": {"Vzz_1e21_V_per_m2": 1.58, "asymmetry": 0.99, "isotope": "17O", "quadrupole_coupling_size_MHz": 0.979, "highest_NQR_line_MHz": 0.259}, "O2": {"Vzz_1e21_V_per_m2": -4.4, "asymmetry": 0.93, "isotope": "17O", "quadrupole_coupling_size_MHz": 2.73, "highest_NQR_line_MHz": 0.73}, "O3": {"Vzz_1e21_V_per_m2": 5.87, "asymmetry": 0.19, "isotope": "17O", "quadrupole_coupling_size_MHz": 3.64, "highest_NQR_line_MHz": 1.08}, "O4": {"Vzz_1e21_V_per_m2": -4.37, "asymmetry": 0.57, "isotope": "17O", "quadrupole_coupling_size_MHz": 2.71, "highest_NQR_line_MHz": 0.769}}}, "ground_state": {"method": "r²SCAN+U", "program": "dft", "energy_above_hull_meV_per_atom": 77, "magnetic_order": "ferromagnetic", "kind_of_order_is_decided_in_this_method": false}, "notes_on_the_results": {"notes": ["By Löwdin's projections, Ga's p orbital along the axis of Vzz holds 0.44 electrons, and the two across it 0.41 each on average. These counts move charge from anions to cations, so they compare only between sites with like neighbours, and to about 0.03 electron. In our tests an imbalance of under 0.2 electron followed the gradient poorly.", "Where the asymmetry is near 1, Vzz's sign and axis say little.", "The remaining notes are on the crystal's structure and ground state.", "The magnetic order is undecided, since the lowest states are too close to rank with confidence.", "The gap depends on the order: in r²SCAN+U and on the same k-points, another state, with opposed spins and no net moment, has a gap that is 0.25 eV wider.", "The electrons with a U may settle in several states, and this is the lowest that a search found in this cell."]}, "run_times": {"this_property": ["r²SCAN+U single point with electric field gradients (22 atoms, 180 k-points, spin-polarised): 27 s on 16 vCPUs (AMD EPYC).", "r²SCAN+U single point (22 atoms, 180 k-points, spin-polarised): 32 s on 16 vCPUs (AMD EPYC).", "Together these used 16 vCPU-minutes."]}}